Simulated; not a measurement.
{"material": "amorphous Al₀.₈Si₀.₂O₁.₆ on GaN", "family": "amorphous insulators on GaN and silicon carbide", "design": {"channel": "GaN", "host": "Al", "guest": "Si", "share": 0.2, "nitrogen": 0}, "what": "one periodic stack of amorphous Al₀.₈Si₀.₂O₁.₆ and GaN(0001), with two interfaces", "formula": "Al40Ga120H18N120O89Si10", "method": "Quenched from the melt with the learned potential PET-MAD, and partly relaxed in r²SCAN with the channel's inner planes held. The barriers use this stack's line-up, HSE06 edges for the channel, and dielectric-dependent PBE0 edges for the vibrating glass. The channel is two mirrored halves, whose backs are capped with hydrogen and face each other across a gap.", "check_against_measurements": {"summary": "Barriers for holes were compared with 18 photoemission values from three groups, mostly of simple oxides on GaN. A change of insulator within one group's values was 0.63 eV off, against 1.03 eV for predicting no change, but among the metal oxides alone it was hardly better than predicting no change. Barriers for electrons failed the same check (1.6 eV off, no better than no change), and oxynitrides, the interface's own dipole and the other properties are unchecked.", "properties": {"barrier for holes": {"bar": "missed, with an error in a change of 0.63 eV, where 0.5 was allowed and predicting no change gives 1.03", "least_change_taken_as_resolved": "0.65 eV"}}, "failed": {"barrier for electrons": "an error in a change of 1.63 eV, against a bar of 0.50 and 1.60 for predicting no change"}}, "caveats": ["The hybrid's gaps of these glasses can miss those of real films by about 2 eV either way. Silica's is 9.9 eV against a measured 8.9 (Afanas'ev and Stesmans, 2000), and MgO's barriers on GaN are 2.3 eV for holes and 0.1 for electrons, against a measured 1.2 and 2.8 (Supardan and colleagues, 2019)."], "caution": "Some of these results are doubtful; see the notes after them.", "against_photoemission": "This very pair wasn't compared. In the check's Al₂O₃ on GaN, the insulator's conduction edge over the channel's valence edge is 0.13 eV above the median of 3 series of measurements (whose values span 0.8 eV), and the barrier for holes is within 0.1 eV of the median of 2 series of measurements (whose values span 0.8 eV). This design may miss by another amount.", "quench_ps": 13.8, "barriers_ev": {"electrons": 3.48, "holes": 0.9}, "r2scan_gap_at_one_k_point_ev": 1.414, "largest_force_left_ev_angstrom": 0.033, "structure_from_learned_potential": {"lattice_angstrom": [[9.567, 5.524, 0.0], [-9.567, 5.524, 0.0], [0.0, 0.0, 46.713]], "sites_fractional": [["Ga", 0.0023, 0.5025, 0.5995], ["Ga", 0.1735, 0.8362, 0.6008], ["Ga", 0.0094, 0.0018, 0.6016], ["Ga", 0.1715, 0.3338, 0.602], ["Ga", 0.3414, 0.6664, 0.5998], ["Ga", 0.3368, 0.1767, 0.5989], ["Ga", 0.5102, 0.5012, 0.6], ["Ga", 0.6738, 0.8472, 0.6019], ["Ga", 0.504, 0.0058, 0.6007], ["Ga", 0.674, 0.3343, 0.6008], ["Ga", 0.8326, 0.6768, 0.6015], ["Ga", 0.839, 0.1681, 0.5988], ["N", 0.1723, 0.669, 0.5876], ["N", 0.3338, 0.0051, 0.5873], ["N", 0.168, 0.1706, 0.5862], ["N", 0.3392, 0.4978, 0.5879], ["N", 0.5016, 0.8372, 0.5872], ["N", 0.5101, 0.3375, 0.5852], ["N", 0.6661, 0.6756, 0.5866], ["N", 0.8445, 0.0036, 0.5868], ["N", 0.6721, 0.167, 0.5866], ["N", 0.8378, 0.5086, 0.5882], ["N", 0.0064, 0.8332, 0.5877], ["N", 0.0064, 0.3379, 0.587], ["Ga", 0.1674, 0.6673, 0.5451], ["Ga", 0.3331, 0.0006, 0.5451], ["Ga", 0.1662, 0.1671, 0.5449], ["Ga", 0.334, 0.4988, 0.5454], ["Ga", 0.5007, 0.834, 0.5453], ["Ga", 0.5015, 0.3341, 0.5444], ["Ga", 0.6663, 0.668, 0.5451], ["Ga", 0.8349, 0.9998, 0.5451], ["Ga", 0.667, 0.1667, 0.5449], ["Ga", 0.8333, 0.5013, 0.5456], ["Ga", 0.0008, 0.8333, 0.5455], ["Ga", 0.0014, 0.3338, 0.545], ["N", 0.0, 0.5, 0.5313], ["N", 0.1667, 0.8333, 0.5313], ["N", 0.0, 0.0, 0.5313], ["N", 0.1667, 0.3333, 0.5313], ["N", 0.3333, 0.6667, 0.5313], ["N", 0.3333, 0.1667, 0.5313], ["N", 0.5, 0.5, 0.5313], ["N", 0.6667, 0.8333, 0.5313], ["N", 0.5, 0.0, 0.5313], ["N", 0.6667, 0.3333, 0.5313], ["N", 0.8333, 0.6667, 0.5313], ["N", 0.8333, 0.1667, 0.5313], ["Ga", 0.0, 0.5, 0.4894], ["Ga", 0.1667, 0.8333, 0.4894], ["Ga", 0.0, 0.0, 0.4894], ["Ga", 0.1667, 0.3333, 0.4894], ["Ga", 0.3333, 0.6667, 0.4894], ["Ga", 0.3333, 0.1667, 0.4894], ["Ga", 0.5, 0.5, 0.4894], ["Ga", 0.6667, 0.8333, 0.4894], ["Ga", 0.5, 0.0, 0.4894], ["Ga", 0.6667, 0.3333, 0.4894], ["Ga", 0.8333, 0.6667, 0.4894], ["Ga", 0.8333, 0.1667, 0.4894], ["N", 0.1667, 0.6667, 0.4757], ["N", 0.3333, 1.0, 0.4757], ["N", 0.1667, 0.1667, 0.4757], ["N", 0.3333, 0.5, 0.4757], ["N", 0.5, 0.8333, 0.4757], ["N", 0.5, 0.3333, 0.4757], ["N", 0.6667, 0.6667, 0.4757], ["N", 0.8333, 1.0, 0.4757], ["N", 0.6667, 0.1667, 0.4757], ["N", 0.8333, 0.5, 0.4757], ["N", 0.0, 0.8333, 0.4757], ["N", 1.0, 0.3333, 0.4757], ["Ga", 0.1667, 0.6667, 0.4338], ["Ga", 0.3333, 1.0, 0.4338], ["Ga", 0.1667, 0.1667, 0.4338], ["Ga", 0.3333, 0.5, 0.4338], ["Ga", 0.5, 0.8333, 0.4338], ["Ga", 0.5, 0.3333, 0.4338], ["Ga", 0.6667, 0.6667, 0.4338], ["Ga", 0.8333, 1.0, 0.4338], ["Ga", 0.6667, 0.1667, 0.4338], ["Ga", 0.8333, 0.5, 0.4338], ["Ga", 0.0, 0.8333, 0.4338], ["Ga", 1.0, 0.3333, 0.4338], ["N", 0.0, 0.5, 0.4201], ["N", 0.1667, 0.8333, 0.4201], ["N", 0.0, 0.0, 0.4201], ["N", 0.1667, 0.3333, 0.4201], ["N", 0.3333, 0.6667, 0.4201], ["N", 0.3333, 0.1667, 0.4201], ["N", 0.5, 0.5, 0.4201], ["N", 0.6667, 0.8333, 0.4201], ["N", 0.5, 0.0, 0.4201], ["N", 0.6667, 0.3333, 0.4201], ["N", 0.8333, 0.6667, 0.4201], ["N", 0.8333, 0.1667, 0.4201], ["Ga", 0.0, 0.5, 0.3782], ["Ga", 0.1667, 0.8333, 0.3782], ["Ga", 0.0, 0.0, 0.3782], ["Ga", 0.1667, 0.3333, 0.3782], ["Ga", 0.3333, 0.6667, 0.3782], ["Ga", 0.3333, 0.1667, 0.3782], ["Ga", 0.5, 0.5, 0.3782], ["Ga", 0.6667, 0.8333, 0.3782], ["Ga", 0.5, 0.0, 0.3782], ["Ga", 0.6667, 0.3333, 0.3782], ["Ga", 0.8333, 0.6667, 0.3782], ["Ga", 0.8333, 0.1667, 0.3782], ["N", 0.1667, 0.6667, 0.3645], ["N", 0.3333, 1.0, 0.3645], ["N", 0.1667, 0.1667, 0.3645], ["N", 0.3333, 0.5, 0.3645], ["N", 0.5, 0.8333, 0.3645], ["N", 0.5, 0.3333, 0.3645], ["N", 0.6667, 0.6667, 0.3645], ["N", 0.8333, 1.0, 0.3645], ["N", 0.6667, 0.1667, 0.3645], ["N", 0.8333, 0.5, 0.3645], ["N", 0.0, 0.8333, 0.3645], ["N", 1.0, 0.3333, 0.3645], ["H", 0.3333, 1.0, 0.3427], ["H", 0.1667, 0.1667, 0.3427], ["H", 0.3333, 0.5, 0.3427], ["H", 0.5, 0.8333, 0.3427], ["H", 0.6667, 0.6667, 0.3427], ["H", 0.6667, 0.1667, 0.3427], ["H", 0.8333, 0.5, 0.3427], ["H", 0.0, 0.8333, 0.3427], ["H", 1.0, 0.3333, 0.3427], ["Ga", 0.9966, 0.4989, 0.0018], ["Ga", 0.1668, 0.8327, 0.0005], ["Ga", 0.9983, 0.994, 0.0008], ["Ga", 0.1665, 0.3265, 0.0006], ["Ga", 0.3245, 0.6616, 0.0002], ["Ga", 0.3295, 0.1637, 0.9974], ["Ga", 0.4961, 0.5001, 0.0016], ["Ga", 0.6666, 0.8306, 0.9993], ["Ga", 0.4987, 0.0009, 0.9998], ["Ga", 0.6676, 0.3326, 0.0005], ["Ga", 0.822, 0.6565, 0.0027], ["Ga", 0.8342, 0.1641, 0.0011], ["N", 0.164, 0.6676, 0.0148], ["N", 0.3319, 0.9998, 0.0132], ["N", 0.1655, 0.1612, 0.0143], ["N", 0.3288, 0.4972, 0.0144], ["N", 0.497, 0.8313, 0.0115], ["N", 0.4968, 0.3307, 0.0119], ["N", 0.6608, 0.6649, 0.0157], ["N", 0.8324, 0.9964, 0.0137], ["N", 0.6655, 0.1639, 0.0141], ["N", 0.8287, 0.4952, 0.0158], ["N", 0.9946, 0.8236, 0.0132], ["N", 0.0015, 0.3323, 0.0132], ["Ga", 0.1667, 0.6672, 0.0561], ["Ga", 0.3334, 0.0006, 0.0553], ["Ga", 0.1672, 0.1662, 0.0557], ["Ga", 0.3327, 0.4997, 0.0559], ["Ga", 0.4999, 0.8331, 0.0548], ["Ga", 0.4993, 0.3325, 0.055], ["Ga", 0.6658, 0.6668, 0.0566], ["Ga", 0.8332, 0.9992, 0.0556], ["Ga", 0.6665, 0.1664, 0.0557], ["Ga", 0.8326, 0.4992, 0.0567], ["Ga", 0.9996, 0.832, 0.0557], ["Ga", 0.0006, 0.3333, 0.0556], ["N", 0.0, 0.5, 0.0693], ["N", 0.1667, 0.8333, 0.0693], ["N", 0.0, 0.0, 0.0693], ["N", 0.1667, 0.3333, 0.0693], ["N", 0.3333, 0.6667, 0.0693], ["N", 0.3333, 0.1667, 0.0693], ["N", 0.5, 0.5, 0.0693], ["N", 0.6667, 0.8333, 0.0693], ["N", 0.5, 0.0, 0.0693], ["N", 0.6667, 0.3333, 0.0693], ["N", 0.8333, 0.6667, 0.0693], ["N", 0.8333, 0.1667, 0.0693], ["Ga", 0.0, 0.5, 0.1112], ["Ga", 0.1667, 0.8333, 0.1112], ["Ga", 0.0, 0.0, 0.1112], ["Ga", 0.1667, 0.3333, 0.1112], ["Ga", 0.3333, 0.6667, 0.1112], ["Ga", 0.3333, 0.1667, 0.1112], ["Ga", 0.5, 0.5, 0.1112], ["Ga", 0.6667, 0.8333, 0.1112], ["Ga", 0.5, 0.0, 0.1112], ["Ga", 0.6667, 0.3333, 0.1112], ["Ga", 0.8333, 0.6667, 0.1112], ["Ga", 0.8333, 0.1667, 0.1112], ["N", 0.1667, 0.6667, 0.1249], ["N", 0.3333, 1.0, 0.1249], ["N", 0.1667, 0.1667, 0.1249], ["N", 0.3333, 0.5, 0.1249], ["N", 0.5, 0.8333, 0.1249], ["N", 0.5, 0.3333, 0.1249], ["N", 0.6667, 0.6667, 0.1249], ["N", 0.8333, 1.0, 0.1249], ["N", 0.6667, 0.1667, 0.1249], ["N", 0.8333, 0.5, 0.1249], ["N", 0.0, 0.8333, 0.1249], ["N", 1.0, 0.3333, 0.1249], ["Ga", 0.1667, 0.6667, 0.1668], ["Ga", 0.3333, 1.0, 0.1668], ["Ga", 0.1667, 0.1667, 0.1668], ["Ga", 0.3333, 0.5, 0.1668], ["Ga", 0.5, 0.8333, 0.1668], ["Ga", 0.5, 0.3333, 0.1668], ["Ga", 0.6667, 0.6667, 0.1668], ["Ga", 0.8333, 1.0, 0.1668], ["Ga", 0.6667, 0.1667, 0.1668], ["Ga", 0.8333, 0.5, 0.1668], ["Ga", 0.0, 0.8333, 0.1668], ["Ga", 1.0, 0.3333, 0.1668], ["N", 0.0, 0.5, 0.1805], ["N", 0.1667, 0.8333, 0.1805], ["N", 0.0, 0.0, 0.1805], ["N", 0.1667, 0.3333, 0.1805], ["N", 0.3333, 0.6667, 0.1805], ["N", 0.3333, 0.1667, 0.1805], ["N", 0.5, 0.5, 0.1805], ["N", 0.6667, 0.8333, 0.1805], ["N", 0.5, 0.0, 0.1805], ["N", 0.6667, 0.3333, 0.1805], ["N", 0.8333, 0.6667, 0.1805], ["N", 0.8333, 0.1667, 0.1805], ["Ga", 0.0, 0.5, 0.2224], ["Ga", 0.1667, 0.8333, 0.2224], ["Ga", 0.0, 0.0, 0.2224], ["Ga", 0.1667, 0.3333, 0.2224], ["Ga", 0.3333, 0.6667, 0.2224], ["Ga", 0.3333, 0.1667, 0.2224], ["Ga", 0.5, 0.5, 0.2224], ["Ga", 0.6667, 0.8333, 0.2224], ["Ga", 0.5, 0.0, 0.2224], ["Ga", 0.6667, 0.3333, 0.2224], ["Ga", 0.8333, 0.6667, 0.2224], ["Ga", 0.8333, 0.1667, 0.2224], ["N", 0.1667, 0.6667, 0.2361], ["N", 0.3333, 1.0, 0.2361], ["N", 0.1667, 0.1667, 0.2361], ["N", 0.3333, 0.5, 0.2361], ["N", 0.5, 0.8333, 0.2361], ["N", 0.5, 0.3333, 0.2361], ["N", 0.6667, 0.6667, 0.2361], ["N", 0.8333, 1.0, 0.2361], ["N", 0.6667, 0.1667, 0.2361], ["N", 0.8333, 0.5, 0.2361], ["N", 0.0, 0.8333, 0.2361], ["N", 1.0, 0.3333, 0.2361], ["H", 0.3333, 1.0, 0.2579], ["H", 0.1667, 0.1667, 0.2579], ["H", 0.3333, 0.5, 0.2579], ["H", 0.5, 0.8333, 0.2579], ["H", 0.6667, 0.6667, 0.2579], ["H", 0.6667, 0.1667, 0.2579], ["H", 0.8333, 0.5, 0.2579], ["H", 0.0, 0.8333, 0.2579], ["H", 1.0, 0.3333, 0.2579], ["O", 0.3814, 0.0008, 0.9052], ["Al", 0.6693, 0.4081, 0.8013], ["O", 0.256, 0.6631, 0.8388], ["Al", 0.4134, 0.6578, 0.6733], ["O", 0.9896, 0.6488, 0.7071], ["Al", 0.8285, 0.5164, 0.9438], ["O", 0.2076, 0.5817, 0.688], ["Al", 0.6031, 0.3695, 0.7328], ["O", 0.8408, 0.4393, 0.8166], ["O", 0.5744, 0.2158, 0.8732], ["O", 0.0114, 0.0194, 0.8596], ["Al", 0.5198, 0.3202, 0.8492], ["Al", 0.1953, 0.4878, 0.8389], ["O", 0.4685, 0.0281, 0.6383], ["Al", 0.529, 0.3311, 0.6522], ["Al", 0.7451, 0.3068, 0.8873], ["Al", 0.4744, 0.1577, 0.7681], ["O", 0.3583, 0.9594, 0.835], ["O", 0.7537, 0.1962, 0.9141], ["Al", 0.8893, 0.6732, 0.7689], ["O", 0.9851, 0.8459, 0.7549], ["O", 0.2072, 0.3164, 0.9617], ["Si", 0.0304, 0.0075, 0.672], ["O", 0.8082, 0.7352, 0.6373], ["Al", 0.0763, 0.8407, 0.7221], ["Al", 0.1676, 0.6656, 0.7639], ["O", 0.3718, 0.4784, 0.6842], ["Al", 0.3236, 0.1337, 0.7066], ["Al", 0.3678, 0.8076, 0.8203], ["O", 0.1597, 0.3319, 0.6437], ["O", 0.6629, 0.6406, 0.9151], ["O", 0.1982, 0.0257, 0.7323], ["Al", 0.4796, 0.7565, 0.76], ["O", 0.7877, 0.1741, 0.8191], ["O", 0.0131, 0.8799, 0.6905], ["Si", 0.8252, 0.5576, 0.7075], ["O", 0.5058, 0.0424, 0.9598], ["O", 0.8926, 0.0268, 0.6746], ["O", 0.3376, 0.1622, 0.8512], ["O", 0.4848, 0.5389, 0.9615], ["Al", 0.3098, 0.492, 0.9476], ["O", 0.1126, 0.4876, 0.752], ["Al", 0.3705, 0.8787, 0.7145], ["O", 0.2371, 0.2403, 0.9029], ["O", 0.5937, 0.7177, 0.6704], ["O", 0.7717, 0.569, 0.7396], ["O", 0.2106, 0.8086, 0.6441], ["Si", 0.4303, 0.4985, 0.8095], ["Al", 0.1682, 0.156, 0.9395], ["Al", 0.7903, 0.2413, 0.7062], ["O", 0.1748, 0.1482, 0.6847], ["O", 0.0939, 0.979, 0.8101], ["Si", 0.3873, 0.4806, 0.7201], ["O", 0.9713, 0.3379, 0.6931], ["Al", 0.1582, 0.5002, 0.9017], ["O", 0.3269, 0.6427, 0.6393], ["Si", 0.8925, 0.3317, 0.8294], ["O", 0.1966, 0.8466, 0.9579], ["Al", 0.3209, 0.3998, 0.8827], ["O", 0.3111, 0.4367, 0.7853], ["O", 0.9899, 0.1151, 0.9198], ["O", 0.7495, 0.4443, 0.9096], ["Si", 0.3621, 0.9214, 0.6603], ["O", 0.527, 0.6632, 0.8008], ["O", 0.7431, 0.5969, 0.9651], ["O", 0.3595, 0.2577, 0.6345], ["O", 0.5572, 0.9094, 0.8242], ["Al", 0.1229, 0.0303, 0.7675], ["O", 0.4851, 0.4295, 0.7326], ["O", 0.0308, 0.6603, 0.7813], ["O", 0.6557, 0.884, 0.7716], ["O", 0.7299, 0.5798, 0.684], ["Al", 0.1748, 0.6365, 0.6552], ["O", 0.703, 0.3369, 0.9615], ["O", 0.9607, 0.6918, 0.9322], ["O", 0.882, 0.348, 0.864], ["Al", 0.8571, 0.6009, 0.8312], ["O", 0.064, 0.0072, 0.6383], ["Si", 0.6451, 0.6536, 0.9484], ["O", 0.3123, 0.0981, 0.7841], ["Si", 0.7731, 0.0493, 0.6594], ["O", 0.4876, 0.4123, 0.879], ["Al", 0.6552, 0.0288, 0.7548], ["O", 0.7022, 0.1026, 0.6822], ["Al", 0.118, 0.4569, 0.7149], ["Al", 0.1592, 0.344, 0.7655], ["Al", 0.0823, 0.0869, 0.8914], ["Al", 0.1249, 0.6599, 0.9426], ["O", 0.5071, 0.9019, 0.7351], ["Al", 0.0106, 0.3405, 0.6557], ["Al", 0.6751, 0.1747, 0.9479], ["O", 0.7719, 0.6011, 0.7981], ["O", 0.4282, 0.6358, 0.7311], ["Al", 0.6083, 0.0944, 0.8162], ["O", 0.2649, 0.6146, 0.9626], ["O", 0.6748, 0.9384, 0.6356], ["O", 0.6184, 0.3319, 0.7683], ["O", 0.3161, 0.1408, 0.9573], ["O", 0.5172, 0.4176, 0.8156], ["O", 0.0361, 0.9893, 0.9632], ["O", 0.2194, 0.375, 0.7268], ["Al", 0.918, 0.2172, 0.9283], ["O", 0.1586, 0.4043, 0.8724], ["O", 0.6838, 0.8041, 0.961], ["Al", 0.6615, 0.5205, 0.8904], ["O", 0.9603, 0.7664, 0.8441], ["O", 0.1745, 0.659, 0.9084], ["O", 0.5631, 0.5055, 0.64], ["O", 0.3373, 0.7466, 0.782], ["O", 0.817, 0.1574, 0.9621], ["O", 0.3338, 0.9875, 0.6893], ["O", 0.7191, 0.5045, 0.8561], ["Al", 0.4043, 0.0634, 0.8711], ["Al", 0.3466, 0.0105, 0.9401], ["O", 0.025, 0.496, 0.6402], ["O", 0.4344, 0.2823, 0.684], ["Si", 0.964, 0.9084, 0.8339], ["O", 0.0409, 0.3906, 0.9273], ["O", 0.0494, 0.3854, 0.8178], ["O", 0.3299, 0.5161, 0.9114], ["O", 0.5545, 0.0636, 0.7798], ["O", 0.5735, 0.2364, 0.8202], ["O", 0.4727, 0.1775, 0.7303], ["O", 0.782, 0.1758, 0.7394], ["O", 0.4077, 0.8241, 0.6798], ["O", 0.6678, 0.3234, 0.6392], ["O", 0.8171, 0.8776, 0.821], ["Si", 0.6796, 0.6464, 0.6589], ["Al", 0.6591, 0.8395, 0.808], ["Al", 0.0444, 0.865, 0.94], ["O", 0.0879, 0.1673, 0.7682], ["Al", 0.2859, 0.3018, 0.6649], ["O", 0.9802, 0.5385, 0.9648], ["O", 0.7438, 0.3799, 0.7079], ["O", 0.3492, 0.4721, 0.8401], ["Al", 0.2738, 0.0536, 0.8203], ["O", 0.2151, 0.7887, 0.7336], ["O", 0.8706, 0.1944, 0.6389], ["O", 0.1326, 0.9917, 0.9151]]}, "structure_after_r2scan": {"lattice_angstrom": [[9.567, 5.524, 0.0], [-9.567, 5.524, 0.0], [0.0, 0.0, 46.713]], "sites_fractional": [["Ga", 0.0018, 0.5029, 0.5995], ["Ga", 0.1729, 0.8368, 0.601], ["Ga", 0.0087, 0.002, 0.6015], ["Ga", 0.1704, 0.3337, 0.6021], ["Ga", 0.3405, 0.6667, 0.6001], ["Ga", 0.3361, 0.1765, 0.5991], ["Ga", 0.5088, 0.5011, 0.6], ["Ga", 0.6736, 0.8472, 0.6021], ["Ga", 0.5039, 0.0054, 0.6009], ["Ga", 0.6724, 0.3345, 0.6009], ["Ga", 0.8311, 0.6772, 0.6017], ["Ga", 0.8382, 0.1681, 0.599], ["N", 0.172, 0.6695, 0.5874], ["N", 0.3336, 0.0052, 0.5872], ["N", 0.1676, 0.1708, 0.5861], ["N", 0.3381, 0.4982, 0.5879], ["N", 0.5012, 0.8371, 0.5872], ["N", 0.509, 0.3377, 0.5852], ["N", 0.6652, 0.6754, 0.5865], ["N", 0.844, 0.0041, 0.5868], ["N", 0.6716, 0.1676, 0.5867], ["N", 0.837, 0.5088, 0.5883], ["N", 0.0052, 0.8331, 0.5877], ["N", 0.0056, 0.3381, 0.5869], ["Ga", 0.1675, 0.6675, 0.5453], ["Ga", 0.3331, 0.0007, 0.5453], ["Ga", 0.1662, 0.1673, 0.545], ["Ga", 0.3339, 0.4989, 0.5456], ["Ga", 0.5006, 0.834, 0.5454], ["Ga", 0.5014, 0.3341, 0.5445], ["Ga", 0.6661, 0.6681, 0.5452], ["Ga", 0.8349, 0.9999, 0.5452], ["Ga", 0.6669, 0.1668, 0.5451], ["Ga", 0.8332, 0.5015, 0.5458], ["Ga", 0.0007, 0.8332, 0.5456], ["Ga", 0.0014, 0.3339, 0.5451], ["N", 0.0, 0.5, 0.5313], ["N", 0.1667, 0.8333, 0.5313], ["N", 0.0, 0.0, 0.5313], ["N", 0.1667, 0.3333, 0.5313], ["N", 0.3333, 0.6667, 0.5313], ["N", 0.3333, 0.1667, 0.5313], ["N", 0.5, 0.5, 0.5313], ["N", 0.6667, 0.8333, 0.5313], ["N", 0.5, 0.0, 0.5313], ["N", 0.6667, 0.3333, 0.5313], ["N", 0.8333, 0.6667, 0.5313], ["N", 0.8333, 0.1667, 0.5313], ["Ga", 0.0, 0.5, 0.4894], ["Ga", 0.1667, 0.8333, 0.4894], ["Ga", 0.0, 0.0, 0.4894], ["Ga", 0.1667, 0.3333, 0.4894], ["Ga", 0.3333, 0.6667, 0.4894], ["Ga", 0.3333, 0.1667, 0.4894], ["Ga", 0.5, 0.5, 0.4894], ["Ga", 0.6667, 0.8333, 0.4894], ["Ga", 0.5, 0.0, 0.4894], ["Ga", 0.6667, 0.3333, 0.4894], ["Ga", 0.8333, 0.6667, 0.4894], ["Ga", 0.8333, 0.1667, 0.4894], ["N", 0.1667, 0.6667, 0.4757], ["N", 0.3333, 1.0, 0.4757], ["N", 0.1667, 0.1667, 0.4757], ["N", 0.3333, 0.5, 0.4757], ["N", 0.5, 0.8333, 0.4757], ["N", 0.5, 0.3333, 0.4757], ["N", 0.6667, 0.6667, 0.4757], ["N", 0.8333, 1.0, 0.4757], ["N", 0.6667, 0.1667, 0.4757], ["N", 0.8333, 0.5, 0.4757], ["N", 0.0, 0.8333, 0.4757], ["N", 1.0, 0.3333, 0.4757], ["Ga", 0.1667, 0.6667, 0.4338], ["Ga", 0.3333, 1.0, 0.4338], ["Ga", 0.1667, 0.1667, 0.4338], ["Ga", 0.3333, 0.5, 0.4338], ["Ga", 0.5, 0.8333, 0.4338], ["Ga", 0.5, 0.3333, 0.4338], ["Ga", 0.6667, 0.6667, 0.4338], ["Ga", 0.8333, 1.0, 0.4338], ["Ga", 0.6667, 0.1667, 0.4338], ["Ga", 0.8333, 0.5, 0.4338], ["Ga", 0.0, 0.8333, 0.4338], ["Ga", 1.0, 0.3333, 0.4338], ["N", 0.0, 0.5, 0.4201], ["N", 0.1667, 0.8333, 0.4201], ["N", 0.0, 0.0, 0.4201], ["N", 0.1667, 0.3333, 0.4201], ["N", 0.3333, 0.6667, 0.4201], ["N", 0.3333, 0.1667, 0.4201], ["N", 0.5, 0.5, 0.4201], ["N", 0.6667, 0.8333, 0.4201], ["N", 0.5, 0.0, 0.4201], ["N", 0.6667, 0.3333, 0.4201], ["N", 0.8333, 0.6667, 0.4201], ["N", 0.8333, 0.1667, 0.4201], ["Ga", 0.0, 0.5, 0.3782], ["Ga", 0.1667, 0.8333, 0.3782], ["Ga", 0.0, 0.0, 0.3782], ["Ga", 0.1667, 0.3333, 0.3782], ["Ga", 0.3333, 0.6667, 0.3782], ["Ga", 0.3333, 0.1667, 0.3782], ["Ga", 0.5, 0.5, 0.3782], ["Ga", 0.6667, 0.8333, 0.3782], ["Ga", 0.5, 0.0, 0.3782], ["Ga", 0.6667, 0.3333, 0.3782], ["Ga", 0.8333, 0.6667, 0.3782], ["Ga", 0.8333, 0.1667, 0.3782], ["N", 0.1667, 0.6667, 0.3645], ["N", 0.3333, 1.0, 0.3645], ["N", 0.1667, 0.1667, 0.3645], ["N", 0.3333, 0.5, 0.3645], ["N", 0.5, 0.8333, 0.3645], ["N", 0.5, 0.3333, 0.3645], ["N", 0.6667, 0.6667, 0.3645], ["N", 0.8333, 1.0, 0.3645], ["N", 0.6667, 0.1667, 0.3645], ["N", 0.8333, 0.5, 0.3645], ["N", 0.0, 0.8333, 0.3645], ["N", 1.0, 0.3333, 0.3645], ["H", 0.3333, 1.0, 0.3427], ["H", 0.1667, 0.1667, 0.3427], ["H", 0.3333, 0.5, 0.3427], ["H", 0.5, 0.8333, 0.3427], ["H", 0.6667, 0.6667, 0.3427], ["H", 0.6667, 0.1667, 0.3427], ["H", 0.8333, 0.5, 0.3427], ["H", 0.0, 0.8333, 0.3427], ["H", 1.0, 0.3333, 0.3427], ["Ga", 0.9956, 0.4994, 0.0013], ["Ga", 0.1654, 0.8323, 0.0], ["Ga", 0.997, 0.994, 0.0005], ["Ga", 0.1652, 0.3266, 0.0], ["Ga", 0.3232, 0.6609, 0.9997], ["Ga", 0.3274, 0.1632, 0.997], ["Ga", 0.495, 0.4999, 0.0012], ["Ga", 0.6653, 0.8304, 0.999], ["Ga", 0.4971, 0.0009, 0.9996], ["Ga", 0.6664, 0.3326, 0.0001], ["Ga", 0.8206, 0.656, 0.0023], ["Ga", 0.8323, 0.1641, 0.0005], ["N", 0.1632, 0.6677, 0.0146], ["N", 0.3303, 0.9997, 0.0131], ["N", 0.1643, 0.1613, 0.0141], ["N", 0.328, 0.4967, 0.0143], ["N", 0.4959, 0.8313, 0.0114], ["N", 0.4953, 0.3304, 0.0117], ["N", 0.6598, 0.6645, 0.0155], ["N", 0.8312, 0.9966, 0.0134], ["N", 0.6642, 0.164, 0.014], ["N", 0.8275, 0.4952, 0.0157], ["N", 0.9936, 0.8236, 0.0131], ["N", 0.0001, 0.3323, 0.0128], ["Ga", 0.1665, 0.6673, 0.0558], ["Ga", 0.3331, 0.0005, 0.0551], ["Ga", 0.1671, 0.1663, 0.0554], ["Ga", 0.3324, 0.4997, 0.0557], ["Ga", 0.4996, 0.8331, 0.0546], ["Ga", 0.499, 0.3325, 0.0547], ["Ga", 0.6656, 0.6667, 0.0564], ["Ga", 0.833, 0.9993, 0.0553], ["Ga", 0.6663, 0.1664, 0.0555], ["Ga", 0.8325, 0.4993, 0.0564], ["Ga", 0.9994, 0.8319, 0.0554], ["Ga", 0.0005, 0.3333, 0.0552], ["N", 0.0, 0.5, 0.0693], ["N", 0.1667, 0.8333, 0.0693], ["N", 0.0, 0.0, 0.0693], ["N", 0.1667, 0.3333, 0.0693], ["N", 0.3333, 0.6667, 0.0693], ["N", 0.3333, 0.1667, 0.0693], ["N", 0.5, 0.5, 0.0693], ["N", 0.6667, 0.8333, 0.0693], ["N", 0.5, 0.0, 0.0693], ["N", 0.6667, 0.3333, 0.0693], ["N", 0.8333, 0.6667, 0.0693], ["N", 0.8333, 0.1667, 0.0693], ["Ga", 0.0, 0.5, 0.1112], ["Ga", 0.1667, 0.8333, 0.1112], ["Ga", 0.0, 0.0, 0.1112], ["Ga", 0.1667, 0.3333, 0.1112], ["Ga", 0.3333, 0.6667, 0.1112], ["Ga", 0.3333, 0.1667, 0.1112], ["Ga", 0.5, 0.5, 0.1112], ["Ga", 0.6667, 0.8333, 0.1112], ["Ga", 0.5, 0.0, 0.1112], ["Ga", 0.6667, 0.3333, 0.1112], ["Ga", 0.8333, 0.6667, 0.1112], ["Ga", 0.8333, 0.1667, 0.1112], ["N", 0.1667, 0.6667, 0.1249], ["N", 0.3333, 1.0, 0.1249], ["N", 0.1667, 0.1667, 0.1249], ["N", 0.3333, 0.5, 0.1249], ["N", 0.5, 0.8333, 0.1249], ["N", 0.5, 0.3333, 0.1249], ["N", 0.6667, 0.6667, 0.1249], ["N", 0.8333, 1.0, 0.1249], ["N", 0.6667, 0.1667, 0.1249], ["N", 0.8333, 0.5, 0.1249], ["N", 0.0, 0.8333, 0.1249], ["N", 1.0, 0.3333, 0.1249], ["Ga", 0.1667, 0.6667, 0.1668], ["Ga", 0.3333, 1.0, 0.1668], ["Ga", 0.1667, 0.1667, 0.1668], ["Ga", 0.3333, 0.5, 0.1668], ["Ga", 0.5, 0.8333, 0.1668], ["Ga", 0.5, 0.3333, 0.1668], ["Ga", 0.6667, 0.6667, 0.1668], ["Ga", 0.8333, 1.0, 0.1668], ["Ga", 0.6667, 0.1667, 0.1668], ["Ga", 0.8333, 0.5, 0.1668], ["Ga", 0.0, 0.8333, 0.1668], ["Ga", 1.0, 0.3333, 0.1668], ["N", 0.0, 0.5, 0.1805], ["N", 0.1667, 0.8333, 0.1805], ["N", 0.0, 0.0, 0.1805], ["N", 0.1667, 0.3333, 0.1805], ["N", 0.3333, 0.6667, 0.1805], ["N", 0.3333, 0.1667, 0.1805], ["N", 0.5, 0.5, 0.1805], ["N", 0.6667, 0.8333, 0.1805], ["N", 0.5, 0.0, 0.1805], ["N", 0.6667, 0.3333, 0.1805], ["N", 0.8333, 0.6667, 0.1805], ["N", 0.8333, 0.1667, 0.1805], ["Ga", 0.0, 0.5, 0.2224], ["Ga", 0.1667, 0.8333, 0.2224], ["Ga", 0.0, 0.0, 0.2224], ["Ga", 0.1667, 0.3333, 0.2224], ["Ga", 0.3333, 0.6667, 0.2224], ["Ga", 0.3333, 0.1667, 0.2224], ["Ga", 0.5, 0.5, 0.2224], ["Ga", 0.6667, 0.8333, 0.2224], ["Ga", 0.5, 0.0, 0.2224], ["Ga", 0.6667, 0.3333, 0.2224], ["Ga", 0.8333, 0.6667, 0.2224], ["Ga", 0.8333, 0.1667, 0.2224], ["N", 0.1667, 0.6667, 0.2361], ["N", 0.3333, 1.0, 0.2361], ["N", 0.1667, 0.1667, 0.2361], ["N", 0.3333, 0.5, 0.2361], ["N", 0.5, 0.8333, 0.2361], ["N", 0.5, 0.3333, 0.2361], ["N", 0.6667, 0.6667, 0.2361], ["N", 0.8333, 1.0, 0.2361], ["N", 0.6667, 0.1667, 0.2361], ["N", 0.8333, 0.5, 0.2361], ["N", 0.0, 0.8333, 0.2361], ["N", 1.0, 0.3333, 0.2361], ["H", 0.3333, 1.0, 0.2579], ["H", 0.1667, 0.1667, 0.2579], ["H", 0.3333, 0.5, 0.2579], ["H", 0.5, 0.8333, 0.2579], ["H", 0.6667, 0.6667, 0.2579], ["H", 0.6667, 0.1667, 0.2579], ["H", 0.8333, 0.5, 0.2579], ["H", 0.0, 0.8333, 0.2579], ["H", 1.0, 0.3333, 0.2579], ["O", 0.3745, 0.998, 0.905], ["Al", 0.6595, 0.4054, 0.8015], ["O", 0.25, 0.6566, 0.8379], ["Al", 0.4085, 0.6584, 0.6743], ["O", 0.9833, 0.6477, 0.7068], ["Al", 0.8241, 0.5154, 0.9431], ["O", 0.2029, 0.58, 0.6878], ["Al", 0.597, 0.3691, 0.733], ["O", 0.8321, 0.4388, 0.8161], ["O", 0.5641, 0.212, 0.873], ["O", 0.0024, 0.0189, 0.8591], ["Al", 0.5079, 0.3143, 0.8491], ["Al", 0.1827, 0.4808, 0.8389], ["O", 0.4653, 0.0286, 0.6382], ["Al", 0.5269, 0.3342, 0.6527], ["Al", 0.7357, 0.3035, 0.8866], ["Al", 0.4673, 0.1567, 0.7681], ["O", 0.343, 0.9509, 0.8353], ["O", 0.7454, 0.1933, 0.9135], ["Al", 0.8792, 0.6733, 0.7688], ["O", 0.9759, 0.8461, 0.7545], ["O", 0.2036, 0.3161, 0.9612], ["Si", 0.0269, 0.0084, 0.6719], ["O", 0.8026, 0.7376, 0.637], ["Al", 0.0687, 0.8412, 0.7222], ["Al", 0.1587, 0.6656, 0.7637], ["O", 0.3669, 0.4777, 0.6839], ["Al", 0.3175, 0.1351, 0.7068], ["Al", 0.36, 0.8039, 0.8203], ["O", 0.1569, 0.3328, 0.6434], ["O", 0.6577, 0.6392, 0.9146], ["O", 0.1907, 0.0265, 0.7321], ["Al", 0.4676, 0.7601, 0.7577], ["O", 0.7801, 0.1733, 0.8176], ["O", 0.0094, 0.8797, 0.69], ["Si", 0.819, 0.5567, 0.7076], ["O", 0.5015, 0.042, 0.9597], ["O", 0.8877, 0.0254, 0.6743], ["O", 0.3271, 0.1564, 0.8511], ["O", 0.4823, 0.5365, 0.9611], ["Al", 0.308, 0.4917, 0.947], ["O", 0.1078, 0.4893, 0.7519], ["Al", 0.3624, 0.8839, 0.7143], ["O", 0.2288, 0.2388, 0.9025], ["O", 0.5891, 0.7186, 0.6706], ["O", 0.763, 0.5687, 0.7392], ["O", 0.2076, 0.8097, 0.6435], ["Si", 0.4216, 0.4955, 0.811], ["Al", 0.1624, 0.1553, 0.9388], ["Al", 0.7852, 0.241, 0.7063], ["O", 0.1694, 0.15, 0.6845], ["O", 0.0854, 0.9772, 0.8095], ["Si", 0.3813, 0.4802, 0.7198], ["O", 0.9665, 0.3381, 0.6931], ["Al", 0.1508, 0.4989, 0.9018], ["O", 0.3256, 0.6454, 0.6395], ["Si", 0.8828, 0.33, 0.8285], ["O", 0.1925, 0.8467, 0.9577], ["Al", 0.3108, 0.3965, 0.8816], ["O", 0.3101, 0.4452, 0.7851], ["O", 0.9822, 0.1133, 0.9195], ["O", 0.7421, 0.4418, 0.9092], ["Si", 0.3576, 0.9232, 0.6602], ["O", 0.5214, 0.6608, 0.8067], ["O", 0.7416, 0.5978, 0.9647], ["O", 0.3577, 0.2592, 0.6344], ["O", 0.5485, 0.9105, 0.8239], ["Al", 0.116, 0.031, 0.7674], ["O", 0.4791, 0.4293, 0.7322], ["O", 0.0203, 0.6591, 0.7803], ["O", 0.6404, 0.8754, 0.7713], ["O", 0.725, 0.5775, 0.6833], ["Al", 0.1733, 0.6389, 0.6554], ["O", 0.7001, 0.3366, 0.9611], ["O", 0.9577, 0.6917, 0.9314], ["O", 0.8703, 0.3426, 0.8631], ["Al", 0.8465, 0.5999, 0.8309], ["O", 0.0623, 0.0081, 0.6382], ["Si", 0.6418, 0.6525, 0.9479], ["O", 0.3045, 0.0941, 0.7839], ["Si", 0.7701, 0.0511, 0.6592], ["O", 0.4787, 0.4089, 0.8789], ["Al", 0.6493, 0.0272, 0.7547], ["O", 0.6985, 0.1044, 0.6817], ["Al", 0.1122, 0.4572, 0.715], ["Al", 0.1572, 0.3479, 0.7658], ["Al", 0.074, 0.0861, 0.8908], ["Al", 0.1178, 0.6612, 0.9418], ["O", 0.5015, 0.906, 0.7339], ["Al", 0.0088, 0.3424, 0.656], ["Al", 0.6699, 0.1738, 0.9474], ["O", 0.7613, 0.5991, 0.7978], ["O", 0.4226, 0.638, 0.7293], ["Al", 0.6016, 0.093, 0.8155], ["O", 0.2628, 0.6128, 0.9624], ["O", 0.6729, 0.9412, 0.6352], ["O", 0.6102, 0.3308, 0.7684], ["O", 0.3108, 0.1391, 0.957], ["O", 0.5056, 0.4109, 0.8159], ["O", 0.0307, 0.9881, 0.9627], ["O", 0.2143, 0.376, 0.7268], ["Al", 0.9105, 0.2158, 0.9275], ["O", 0.1447, 0.4004, 0.8727], ["O", 0.6791, 0.8022, 0.9607], ["Al", 0.6523, 0.5166, 0.89], ["O", 0.9495, 0.7656, 0.8435], ["O", 0.1715, 0.6594, 0.9081], ["O", 0.5599, 0.5074, 0.6398], ["O", 0.33, 0.7458, 0.7812], ["O", 0.8115, 0.1562, 0.9616], ["O", 0.3267, 0.9899, 0.6887], ["O", 0.7107, 0.5021, 0.8558], ["Al", 0.3943, 0.0578, 0.8708], ["Al", 0.3428, 0.0099, 0.9399], ["O", 0.0246, 0.4978, 0.6399], ["O", 0.4292, 0.2825, 0.6839], ["Si", 0.9553, 0.9087, 0.8332], ["O", 0.0301, 0.3899, 0.9271], ["O", 0.0398, 0.3832, 0.8171], ["O", 0.3224, 0.5133, 0.9108], ["O", 0.5478, 0.0624, 0.7791], ["O", 0.5638, 0.2316, 0.8199], ["O", 0.4662, 0.1768, 0.7302], ["O", 0.7769, 0.1729, 0.7391], ["O", 0.3991, 0.8242, 0.68], ["O", 0.6645, 0.3254, 0.6392], ["O", 0.8112, 0.8823, 0.8198], ["Si", 0.6753, 0.648, 0.659], ["Al", 0.6486, 0.8368, 0.8083], ["Al", 0.0387, 0.8648, 0.9393], ["O", 0.0864, 0.1715, 0.7684], ["Al", 0.2823, 0.3027, 0.6647], ["O", 0.9765, 0.5413, 0.9647], ["O", 0.7379, 0.3789, 0.708], ["O", 0.3304, 0.4538, 0.8407], ["Al", 0.2639, 0.0483, 0.8201], ["O", 0.2081, 0.7901, 0.7334], ["O", 0.8695, 0.1962, 0.6389], ["O", 0.1252, 0.9908, 0.9143]]}, "definitions": "The barrier for holes is the channel's valence edge less the insulator's, and that for electrons is the insulator's conduction edge less the channel's. By our own rule, the glass's valence edge passes over one filled level for every 20 anions, which in oxides usually puts it 0.2 to 0.7 eV under the highest, and with nitrogen can put it further. Its conduction edge passes over up to as many empty levels that are spread over fewer than ten atoms.", "notes_on_the_results": {"known_limit": "Against 12 measured cases on GaN and SiC, ten of this method's conduction edges were within about 0.8 eV, as often high as low. MgO's was about 3 eV too low, and that of an oxide of Al and Ti 1.5 eV too high. So a change in the barrier for electrons between insulators was no better than predicting none. "}, "run_times": ["r²SCAN and HSE06 on the channel's crystal (4 atoms): 11 s on 16 vCPUs (Intel Xeon).", "melt, quench and vibrations of the glass with PET-MAD, 6 runs (117 atoms): 1,820 to 1,961 s each on 4 vCPUs (AMD EPYC).", "r²SCAN relaxation of the glass in the DFT code, 6 runs (117 atoms): 81 to 266 s each on 16 vCPUs (AMD EPYC).", "levels of the glass in the DFT code, once with HSE06 and twice with dielectric-dependent PBE0, 6 runs (117 atoms): 115 to 319 s each on 16 vCPUs (AMD EPYC).", "melt and quench of the insulator on the channel with PET-MAD, 10 runs (307 atoms): 1,272 to 2,550 s each on 16 vCPUs (AMD EPYC).", "r²SCAN relaxation of the stack in the DFT code, 10 runs (397 atoms): 247 to 591 s each on 16 vCPUs (AMD EPYC, Intel Xeon)."]}